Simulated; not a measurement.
{"material": "amorphous SiO₂/largely crystalline HfO₂ with an oxide layer of 75% V and 25% Ge", "family": "dipole layers between amorphous silica and largely crystalline hafnia", "design": {"dopant": "Ge", "codopant": "V", "share": 75}, "added_cations_1e14_per_cm2": {"Ge": 1.81, "V": 5.44}, "method": "Learned potentials made this structure. NEP89 quenched the two films, and PET-MAD relaxed them, and then, with every mass set to 25 u, melted the middle of the stack at 5000 K, held it at 3200 K for 4.5 ps, cooled it to 1400 K in 9 ps and then to 100 K, and relaxed it. r²SCAN at 500 eV (PAW, Γ point, dipole correction) then relaxed it for up to 12 steps, towards 0.12 eV/Å. Atoms tagged 0 stayed where the potentials put them, and those tagged 2 moved as one body. The undoped stacks' and crystalline oxides' values were calculated beforehand in the DFT code, with the same PAW files. A threshold shift is the vacuum step of a blank, which is the same stack with a layer of HfO₂, less this stack's.", "check_against_measurements": "This method missed its check: for six elements, differences between mean shifts were 0.32 V off, where 0.25 was allowed and predicting no change gives 0.44. That supports a large change's direction, and not its size. The other quantities are unchecked. No measured shift was compared for Ge. No measured shift was compared for V.", "limits": "There is no silicon channel, gate metal or fixed charge, and the layer was put at the interface by hand. The potentials have no explicit long-range electrostatics. PET-MAD's energies favour large dipoles more than r²SCAN's do, so it probably exaggerates differences between layers. The slab's free faces can set its gap. The melt's height is fixed by an assumed volume for each oxide, which the added thickness mostly repeats.", "note": "This is one small glass. Its step scatters from glass to glass by 0.6 to 1.2 V, depending on the layer, so only the mean of many is a prediction. A state's shares are as the DFT code divides it among the atoms, and another division would give other shares.", "zero_of_the_shifts": "The blank only adds HfO₂ to HfO₂, which should shift nothing, yet its vacuum step lies 0.26 ± 0.05 V from that of the stack with no layer, for an unknown cause. So the zero of these shifts is unsure by about that much, and those from the blank were mostly more negative than the measured ones.", "threshold_shift_of_all_cells_V": {"mean": -0.283, "standard_error": 0.065, "cells": 126, "mean_from_the_stack_with_no_layer": -0.012}, "r2SCAN": {"vacuum_step_hafnia_less_silica_eV": -0.479, "slab_gap_eV": 1.507, "highest_filled_state_shares": {"Si": 0.0, "O": 0.95, "Hf": 0.04, "V": 0.0, "Ge": 0.0}, "lowest_empty_state_shares": {"Si": 0.01, "O": 0.28, "Hf": 0.0, "V": 0.71, "Ge": 0.0}, "threshold_shift_V": -0.142, "largest_force_left_eV_per_angstrom": 0.067, "dopants": {"Ge": {"effective_coordination_number": 3.93, "oxygen_bond_angstrom": 1.764, "share_of_its_oxygens_on_Si": 0.38, "share_of_its_oxygens_on_Hf": 0.38}, "V": {"effective_coordination_number": 3.71, "oxygen_bond_angstrom": 1.717, "share_of_its_oxygens_on_Si": 0.22, "share_of_its_oxygens_on_Hf": 0.48}}, "Si_O_Si_bridges": 42, "oxygens_on_one_Si": 12, "O_O_bonds": 0}, "structure_from_the_learned_potentials": {"cell_angstrom": [10.5, 10.5, 30.0], "elements": "Si O O Si Si O O O O Si O O O Si O Si O Si O O O O Si O Si Si Si Si O O Si O O O Si Si Si Si O O O O Si O O O Si O O O O O O O O Si O O O O O O O O O Si O Si O Si O Si O O O Hf O O Hf O Hf Hf Hf O O Hf Hf O Hf O O O Hf O Hf O O O O O Hf Hf O O Hf O Hf O O O O O O Hf Hf O O Hf O O O O O Hf O Hf O O O Hf O Hf O O O Hf Hf O O Hf O O O O V O Ge O O O O V O O O V O O O O O Ge O O V V O O O V O", "tags": "011110101110101011011100011100110011010010000101001111111101111000100001212211212121211222211211112122212211112111122122121122222212211212112121111111111111111111111111111", "positions_angstrom": [[6.169, 8.598, 8.54], [0.921, 9.892, 11.325], [9.663, 3.12, 9.804], [9.81, 9.991, 11.06], [7.598, 5.7, 11.625], [3.147, 6.063, 6.781], [3.421, 5.484, 10.941], [7.966, 6.501, 6.037], [5.348, 8.201, 9.909], [6.127, 7.456, 13.36], [3.022, 0.405, 17.628], [3.481, 0.656, 8.2], [6.222, 4.922, 11.37], [1.668, 5.991, 7.471], [6.028, 8.872, 12.488], [1.436, 3.488, 6.172], [6.308, 5.612, 17.441], [1.643, 2.216, 12.782], [7.749, 8.847, 8.731], [2.401, 3.173, 13.85], [4.926, 1.17, 10.228], [1.558, 7.278, 11.453], [9.06, 3.06, 6.517], [9.16, 4.525, 7.162], [2.323, 1.757, 8.388], [10.166, 3.966, 11.086], [4.678, 4.923, 11.916], [1.98, 6.06, 10.48], [2.502, 4.258, 5.158], [5.231, 5.897, 5.381], [8.605, 7.701, 9.504], [8.897, 4.74, 11.727], [0.892, 1.212, 8.91], [1.892, 6.64, 8.95], [4.885, 8.328, 11.44], [9.008, 6.189, 15.961], [6.396, 6.218, 6.524], [1.903, 8.766, 11.935], [6.425, 4.864, 7.462], [9.197, 1.808, 7.551], [7.454, 6.602, 12.99], [5.918, 7.503, 7.38], [6.14, 3.351, 6.885], [2.119, 2.193, 6.836], [5.834, 2.175, 7.954], [2.964, 2.808, 9.456], [3.899, 4.96, 5.808], [1.691, 8.711, 13.568], [10.445, 3.09, 5.577], [4.702, 3.563, 6.136], [6.695, 3.145, 16.107], [2.64, 1.543, 11.704], [0.804, 4.979, 10.605], [0.361, 2.968, 12.156], [4.88, 6.854, 12.332], [3.778, 2.206, 10.754], [4.432, 3.32, 11.638], [9.256, 0.527, 9.946], [7.493, 2.953, 6.002], [3.455, 9.058, 11.554], [7.699, 6.715, 10.382], [9.544, 8.478, 10.543], [8.567, 2.302, 14.387], [9.209, 6.753, 8.368], [0.376, 6.528, 6.55], [5.028, 0.92, 8.619], [9.074, 10.457, 12.433], [9.854, 1.72, 9.033], [5.696, 10.062, 8.119], [9.309, 6.097, 6.92], [1.32, 4.409, 7.531], [8.197, 3.353, 15.597], [7.317, 10.22, 23.024], [5.262, 9.584, 16.949], [2.064, 2.485, 24.789], [5.568, 3.856, 23.314], [4.021, 4.269, 16.084], [6.638, 8.211, 18.747], [3.819, 6.44, 24.417], [2.234, 8.972, 21.166], [2.067, 3.855, 23.316], [5.54, 9.944, 19.126], [9.066, 9.106, 23.317], [3.915, 3.647, 18.989], [5.57, 5.294, 24.84], [7.449, 2.341, 20.716], [8.84, 4.677, 18.961], [7.316, 7.694, 22.832], [0.319, 6.441, 24.417], [0.314, 7.693, 22.832], [9.067, 7.736, 24.79], [4.215, 0.7, 20.04], [2.295, 10.274, 19.689], [5.569, 0.044, 24.84], [5.634, 3.732, 17.682], [10.223, 6.564, 14.937], [8.329, 6.111, 20.082], [8.952, 3.592, 21.224], [2.064, 7.734, 24.792], [7.075, 3.538, 19.053], [2.066, 9.105, 23.318], [7.319, 6.441, 24.416], [3.812, 7.693, 22.833], [5.391, 6.353, 20.739], [0.317, 1.192, 24.414], [0.317, 10.219, 23.026], [0.305, 2.525, 20.661], [4.018, 6.833, 16.992], [1.948, 1.237, 20.984], [10.357, 9.191, 15.067], [0.313, 2.443, 22.83], [3.795, 8.834, 19.134], [6.628, 1.183, 12.889], [5.986, 7.474, 16.902], [7.011, 7.394, 20.682], [9.067, 0.044, 24.84], [3.811, 2.443, 22.831], [2.085, 4.624, 19.142], [0.319, 4.97, 23.027], [2.068, 0.043, 24.841], [2.111, 3.725, 21.104], [5.564, 2.486, 24.786], [2.55, 6.302, 19.887], [3.775, 7.566, 20.714], [2.07, 5.293, 24.842], [3.818, 1.192, 24.415], [9.064, 2.486, 24.786], [3.818, 4.969, 23.027], [5.565, 7.736, 24.788], [9.068, 3.857, 23.314], [8.789, 8.913, 20.897], [7.318, 1.192, 24.413], [3.816, 10.219, 23.027], [7.283, 0.425, 19.806], [4.477, 1.802, 15.182], [5.567, 9.107, 23.316], [3.755, 2.474, 20.743], [7.313, 2.445, 22.83], [5.613, 3.108, 21.199], [10.231, 1.535, 17.678], [9.068, 5.294, 24.84], [1.246, 2.348, 18.722], [7.318, 4.972, 23.024], [8.156, 7.664, 16.149], [7.984, 0.807, 13.573], [1.811, 5.216, 17.183], [8.828, 9.371, 15.931], [0.17, 4.428, 19.63], [8.938, 10.358, 17.334], [5.779, 7.494, 14.893], [2.414, 6.231, 14.608], [1.36, 10.416, 14.882], [1.623, 7.919, 16.351], [0.859, 0.912, 16.125], [0.172, 10.362, 19.288], [4.33, 0.585, 16.619], [5.313, 1.486, 17.716], [9.271, 3.067, 16.8], [9.182, 2.113, 19.295], [9.419, 5.806, 17.438], [5.596, 8.997, 21.084], [4.03, 3.338, 14.502], [1.01, 0.936, 13.549], [7.654, 10.092, 14.841], [9.052, 10.368, 20.104], [1.173, 7.51, 14.883], [8.32, 4.944, 15.191], [4.692, 4.693, 13.593], [9.277, 0.912, 21.389], [3.034, 5.761, 16.187], [2.967, 10.275, 15.157]]}, "structure_after_r2SCAN": {"cell_angstrom": [10.5, 10.5, 30.0], "elements": "Si O O Si Si O O O O Si O O O Si O Si O Si O O O O Si O Si Si Si Si O O Si O O O Si Si Si Si O O O O Si O O O Si O O O O O O O O Si O O O O O O O O O Si O Si O Si O Si O O O Hf O O Hf O Hf Hf Hf O O Hf Hf O Hf O O O Hf O Hf O O O O O Hf Hf O O Hf O Hf O O O O O O Hf Hf O O Hf O O O O O Hf O Hf O O O Hf O Hf O O O Hf Hf O O Hf O O O O V O Ge O O O O V O O O V O O O O O Ge O O V V O O O V O", "tags": "011110101110101011011100011100110011010010000101001111111101111000100001212211212121211222211211112122212211112111122122121122222212211212112121111111111111111111111111111", "positions_angstrom": [[6.169, 8.598, 8.54], [0.926, 9.937, 11.302], [9.673, 3.132, 9.791], [9.812, 10.017, 11.06], [7.602, 5.735, 11.632], [3.147, 6.063, 6.781], [3.42, 5.53, 10.936], [7.966, 6.501, 6.037], [5.345, 8.205, 9.902], [6.126, 7.517, 13.35], [2.974, 0.591, 17.619], [3.481, 0.656, 8.2], [6.224, 4.97, 11.364], [1.668, 5.991, 7.471], [6.037, 8.919, 12.459], [1.436, 3.488, 6.172], [6.24, 5.754, 17.43], [1.639, 2.283, 12.793], [7.749, 8.847, 8.731], [2.372, 3.299, 13.82], [4.913, 1.186, 10.224], [1.564, 7.327, 11.444], [9.06, 3.06, 6.517], [9.16, 4.525, 7.162], [2.323, 1.757, 8.388], [10.158, 3.99, 11.076], [4.678, 4.972, 11.902], [1.974, 6.092, 10.488], [2.502, 4.258, 5.158], [5.231, 5.897, 5.381], [8.616, 7.714, 9.503], [8.888, 4.758, 11.724], [0.892, 1.212, 8.91], [1.892, 6.64, 8.95], [4.886, 8.369, 11.43], [8.947, 6.279, 15.923], [6.396, 6.218, 6.524], [1.909, 8.817, 11.925], [6.425, 4.864, 7.462], [9.197, 1.808, 7.551], [7.45, 6.654, 12.983], [5.918, 7.503, 7.38], [6.14, 3.351, 6.885], [2.119, 2.193, 6.836], [5.834, 2.175, 7.954], [2.961, 2.815, 9.447], [3.899, 4.96, 5.808], [1.686, 8.779, 13.551], [10.445, 3.09, 5.577], [4.702, 3.563, 6.136], [6.622, 3.278, 16.101], [2.65, 1.599, 11.731], [0.791, 5.02, 10.621], [0.346, 2.99, 12.14], [4.881, 6.907, 12.322], [3.779, 2.237, 10.757], [4.445, 3.369, 11.603], [9.244, 0.534, 9.935], [7.493, 2.953, 6.002], [3.46, 9.109, 11.535], [7.712, 6.734, 10.38], [9.548, 8.502, 10.542], [8.452, 2.404, 14.325], [9.209, 6.753, 8.368], [0.376, 6.528, 6.55], [5.028, 0.92, 8.619], [9.084, 10.506, 12.426], [9.854, 1.72, 9.033], [5.696, 10.062, 8.119], [9.309, 6.097, 6.92], [1.32, 4.409, 7.531], [8.119, 3.448, 15.562], [7.222, 10.447, 23.024], [5.166, 9.718, 16.909], [1.969, 2.711, 24.789], [5.473, 4.082, 23.314], [3.961, 4.426, 16.059], [6.555, 8.404, 18.729], [3.724, 6.666, 24.417], [2.149, 9.186, 21.163], [1.972, 4.081, 23.316], [5.448, 10.146, 19.11], [8.972, 9.333, 23.316], [3.841, 3.827, 18.97], [5.475, 5.521, 24.84], [7.356, 2.536, 20.727], [8.75, 4.884, 18.997], [7.221, 7.921, 22.832], [0.224, 6.668, 24.417], [0.219, 7.92, 22.832], [8.972, 7.962, 24.79], [4.13, 0.905, 20.034], [2.21, 10.488, 19.694], [5.474, 0.271, 24.839], [5.568, 3.869, 17.689], [10.157, 6.642, 14.876], [8.251, 6.352, 20.063], [8.852, 3.804, 21.194], [1.969, 7.961, 24.792], [7.008, 3.714, 19.047], [1.971, 9.332, 23.318], [7.224, 6.667, 24.416], [3.717, 7.92, 22.833], [5.308, 6.574, 20.744], [0.222, 1.418, 24.414], [0.222, 10.445, 23.026], [0.227, 2.73, 20.662], [3.97, 6.982, 16.962], [1.857, 1.442, 20.995], [10.341, 9.268, 15.054], [0.218, 2.669, 22.83], [3.712, 9.038, 19.127], [6.603, 1.19, 12.801], [5.95, 7.611, 16.904], [6.92, 7.614, 20.693], [8.972, 0.271, 24.84], [3.716, 2.669, 22.83], [2.02, 4.82, 19.14], [0.224, 5.197, 23.027], [1.973, 0.27, 24.84], [2.033, 3.933, 21.09], [5.47, 2.712, 24.785], [2.491, 6.507, 19.847], [3.683, 7.782, 20.717], [1.975, 5.519, 24.841], [3.723, 1.418, 24.415], [8.97, 2.712, 24.786], [3.723, 5.196, 23.026], [5.47, 7.962, 24.788], [8.973, 4.083, 23.314], [8.679, 9.138, 20.911], [7.223, 1.419, 24.413], [3.722, 10.445, 23.026], [7.19, 0.631, 19.805], [4.416, 1.92, 15.167], [5.472, 9.333, 23.315], [3.674, 2.674, 20.751], [7.218, 2.672, 22.829], [5.525, 3.32, 21.19], [10.164, 1.676, 17.684], [8.974, 5.521, 24.84], [1.177, 2.492, 18.717], [7.223, 5.198, 23.024], [8.128, 7.772, 16.12], [7.958, 0.881, 13.521], [1.756, 5.348, 17.158], [8.807, 9.47, 15.906], [0.097, 4.601, 19.599], [8.894, 10.475, 17.289], [5.771, 7.585, 14.878], [2.362, 6.298, 14.542], [1.341, 10.487, 14.922], [1.56, 7.921, 16.326], [0.83, 0.943, 16.183], [0.069, 10.543, 19.307], [4.28, 0.726, 16.606], [5.285, 1.618, 17.72], [9.219, 3.143, 16.723], [9.107, 2.251, 19.296], [9.354, 5.904, 17.402], [5.505, 9.213, 21.067], [3.985, 3.467, 14.509], [1.012, 1.029, 13.594], [7.638, 10.177, 14.788], [8.96, 10.596, 20.131], [1.117, 7.569, 14.836], [8.248, 5.039, 15.157], [4.695, 4.762, 13.569], [9.173, 1.127, 21.425], [2.963, 5.924, 16.165], [2.944, 10.313, 15.199]]}, "run_times": ["melt and quench of 2 cells with the learned potential PET-MAD, 64 runs (171 atoms): 2,425 to 5,981 s each on 4 vCPUs (AMD EPYC, Intel Xeon).", "r²SCAN relaxation, 128 runs (171 atoms): 120 to 1,253 s each on 16 vCPUs (AMD EPYC, Intel Xeon).", "HSE06 single point, 4 runs (171 atoms): 640 to 1,909 s each on 16 vCPUs (AMD EPYC, Intel Xeon)."]}